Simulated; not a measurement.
{"formula": "Ca2SeI2", "space_group": "R-3m", "property": "refractive index and optical absorption", "method": {"name": "r²SCAN+rVV10 by independent particles, moved to HSE06's gap, without excitons, local fields, phonons or spin–orbit coupling", "program": "dft", "known_error": "In our tests on 54 crystals with direct gaps over 1.2 eV, it missed the refractive index measured below the gap by 3% on average, while Abbe numbers were about a quarter too high, and absorption near the edge was often only half the measured."}, "notes": ["Local fields would lower the index and the absorption most for light polarised perpendicular to its layers. In our tests on four layered semiconductors, that index less the one within the layers was 0.2 to 0.6 too high, so a large birefringence may be half the real one, and a small one many times too small or of the wrong sign.", "The onsets share the error of HSE06's gap. In our tests on 150 semiconductors to which it gave 1 to 4 eV, HSE06 missed the measured gap by 0.3 eV on average, and was up to about 1 eV too narrow in ionic ones.", "Coordinates of k are in the reciprocal axes of the conventional cell.", "The remaining notes are on the crystal's structure and ground state.", "The gap in r²SCAN+rVV10 is typically 20 to 30% too narrow, by our tests.", "With spin–orbit coupling a gap in r²SCAN+rVV10 is usually too narrow, so it needn't be nearer the real one than the gap without."], "caution": "Some of these results are doubtful; see the notes after them.", "values": {"refractive_index_at_long_wavelengths": 2.05, "electronic_permittivity": 4.21, "refractive_index_at_589_nm": 2.12, "refractive_index_at_589_nm_by_polarisation": {"across c": 2.13, "along c": 2.12}, "birefringence_at_long_wavelengths": 0.008, "birefringence_at_589_nm": 0.01, "abbe_number": 20, "onset_of_direct_absorption_at_1_per_μm_eV": 4.56, "onset_above_band_gap_eV": 0.81, "onset_of_direct_absorption_at_10_per_μm_eV": 4.61, "direct_absorption_at_589_nm_per_μm": 0, "efficiency_of_an_ideal_solar_cell_0.5_μm_thick_by_direct_absorption_percent": 0.0}, "structure": {"cell": {"a": 4.313, "c": 31.436}, "sites": [["Ca", "6c", 0, 0, 0.3864], ["Se", "3a", 0, 0, 0], ["I", "6c", 0, 0, 0.2217]], "relaxed_in": "r²SCAN+rVV10", "starting_structure": "a calculated one, made by putting other elements into a structure from the Materials Project or the Crystallography Open Database and relaxing it with the learned potential PET-OMat"}, "ground_state": {"method": "r²SCAN+rVV10", "program": "dft", "energy_above_hull_meV_per_atom": 14, "magnetic_order": "none"}, "notes_on_the_results": {"notes": ["Every transition is moved up by 0.63 eV, which makes the least direct gap 4.56 eV, as in HSE06. The band gap in HSE06 is 3.75 eV, and without phonons nothing is absorbed between the two.", "The transition across r²SCAN+rVV10's least direct gap, at the zone-boundary point k = (0.5, 0, 0.5), is allowed: its Kane energy 2|p|²/m is 2.64 eV, as a mean over polarisations (2.1 across c and 3.6 along c). That is summed over the 2 transitions within about 0.03 eV of the lowest.", "Up to 12 eV, the mean ε₂, smoothed by 0.1 eV, has peaks of 4.7 at 5.0 eV, 7.3 at 6.4 eV and 6.9 at 7.7 eV.", "Spin–orbit coupling, which is left out, narrows the least direct gap by 0.30 eV, and may move the onsets by as much."]}, "run_times": {"this_property": ["HSE06 single point with band energies (5 atoms, 49 k-points, bands at 3 k-points): 10 s on 16 vCPUs (Intel Xeon).", "r²SCAN+rVV10 single point with independent-particle optics (5 atoms, 100 k-points, 75 bands, k·p interpolation between the k-points): 37 s on 4 vCPUs (Intel Xeon).", "r²SCAN+rVV10 single point with independent-particle optics (5 atoms, 100 k-points, 1 k-point for the optics, 25 empty bands): 15 s on 4 vCPUs (Intel Xeon).", "Together these used 6.1 vCPU-minutes."]}}